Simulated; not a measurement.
{"formula": "Mn2PdO6", "space_group": "C2/m", "property": "Bader charges", "method": {"name": "r²SCAN+U+rVV10 (U = 1.7 eV on Mn), with Bader's analysis of the density", "program": "our DFT code", "known_error": "In our tests on over 100 crystals, our DFT code's and VASP's mean charges of an element differed by 0.01 e in the median, and by about 0.3 e at most, in perchlorates, where our DFT code's match a calculation with all the electrons."}, "notes": ["Sites are numbered by element in the order of the structure's list, and are given only where an element's atoms differ by 0.05 e or more.", "A Bader charge is not an oxidation state: in a salt it's usually smaller, and in an alloy it also counts how the atoms share the space.", "Our own script averages the atoms' charges, and gives any maximum of the density on a bond between two like atoms of a non-metal or metalloid to those atoms.", "The remaining notes are on the crystal's structure and ground state.", "In our tests on oxides, the gap in r²SCAN with a U missed measured ones by 0.5 eV on average, and was about as often too wide as too narrow.", "r²SCAN+U+rVV10 can choose the wrong magnetic order, or give one to a crystal that really has none."], "structure": {"cell": {"a": 12.155, "b": 2.918, "c": 5.533, "beta": 98.15}, "sites": [["Mn", "4i", 0.331, 0, 0.6625], ["Pd", "2a", 0, 0, 0], ["O", "4i", 0.1646, 0, 0.1114], ["O", "4i", 0.1748, 0, 0.5642], ["O", "4i", 0.4887, 0, 0.7531]], "relaxed_in": "r²SCAN+U+rVV10 (U = 1.7 eV on Mn)", "starting_structure": "a calculated one from the Alexandria database"}, "values": {"mean_charges_e": {"Mn": 1.99, "Pd": 1.5, "O": -0.91}, "charges_of_unlike_sites_e": {"O1": -0.91, "O2": -1.0, "O3": -0.83}, "mean_basin_volumes_Å3": {"Mn": 6.9, "Pd": 11.0, "O": 12.1}}, "ground_state": {"method": "r²SCAN+U+rVV10", "program": "our DFT code", "energy_above_hull_meV_per_atom": 75, "magnetic_order": "antiferromagnetic"}, "run_times": {"this_property": ["Our DFT code, r²SCAN+U+rVV10 single point with Bader charges (18 atoms, 240 k-points, spin-polarised): 46 s on 16 vCPUs (AMD EPYC)."]}}